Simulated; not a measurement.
{"formula": "La3IrAs", "space_group": "Cmcm", "property": "electric field gradients and quadrupole couplings", "method": {"name": "r²SCAN+rVV10", "program": "dft", "known_error": "These runs use the DFT code's usual PAW data, as the ground state did."}, "notes": ["The gradients are for atoms at rest. Vzz is the tensor's principal value of largest size. A coupling is the size of eQVzz/h, for the isotope's tabulated quadrupole moment Q (Stone, IAEA, INDC(NDS)-0833, 2021). A site's number counts its element's sites in the structure's order.", "Spin–orbit coupling is left out, which can move the gradients at and beside Ir. In our tests it moved some heavy elements' by next to nothing, and Bi's in Bi₂Se₃ by over half.", "The gradients are those of the magnetic state, whose order, uneven filling of the orbitals or slight distortion can give a site a gradient or an asymmetry that the structure's symmetry forbids. Where it makes a site's atoms differ, the largest is given. An NQR line leaves out the hyperfine field of that order, which would split it."], "caution": "Some of these results are doubtful; see the notes after them.", "values": {"sites": {"La1": {"Vzz_1e21_V_per_m2": 3.23, "asymmetry": 0.29, "isotope": "139La", "quadrupole_coupling_size_MHz": 16.1, "highest_NQR_line_MHz": 3.42}, "La2": {"Vzz_1e21_V_per_m2": 13.4, "asymmetry": 0.15, "isotope": "139La", "quadrupole_coupling_size_MHz": 67.0, "highest_NQR_line_MHz": 14.3}, "Ir": {"Vzz_1e21_V_per_m2": -9.35, "asymmetry": 0.55, "Vzz_axis": "at 78° to its shortest bond (to La)", "isotope": "191Ir", "quadrupole_coupling_size_MHz": 184, "highest_NQR_line_MHz": 96.8}, "As": {"Vzz_1e21_V_per_m2": -5.01, "asymmetry": 0.99, "isotope": "75As", "quadrupole_coupling_size_MHz": 37.7, "highest_NQR_line_MHz": 21.7}}}, "structure": {"cell": {"a": 4.236, "b": 13.087, "c": 10.538}, "sites": [["La", "4c", 0, 0.0776, 0.25], ["La", "8f", 0, 0.3567, 0.0583], ["Ir", "4a", 0, 0, 0], ["As", "4c", 0, 0.7505, 0.25]], "relaxed_in": "r²SCAN+rVV10", "starting_structure": "a calculated one from the Open Quantum Materials Database"}, "ground_state": {"method": "r²SCAN+rVV10", "program": "dft", "energy_above_hull_meV_per_atom": 112, "magnetic_order": "ferromagnetic", "kind_of_order_is_decided_in_this_method": false}, "notes_on_the_results": {"notes": ["By Löwdin's projections in the DFT code, Ir's d orbitals hold 8.08 electrons, and dxy + dx²−y² − (dxz + dyz)/2 − dz² is −0.02, with z along the axis of Vzz. These counts move charge from anions to cations, so they compare only between sites with like neighbours, and to about 0.03 electron. A positive imbalance makes Vzz more positive, but uneven p orbitals, which aren't counted, often outweigh it.", "The gradient at Ir is less sure than the known error says.", "At La1, La2 and As, a coarser mesh of k-points may change the gradient by up to a quarter, or by 0.04 × 10²¹ V/m² where it is small.", "Where the asymmetry is near 1, Vzz's sign and axis say little.", "The remaining notes are on the crystal's structure and ground state.", "The magnetic order is undecided, since no order with opposed spins was tried. DFT often gives a metal weak moments that the real one lacks, so this one's may not be real."]}, "run_times": {"this_property": ["r²SCAN+rVV10 single point with electric field gradients (10 atoms, 1,500 k-points, spin-polarised): 3.8 min on 16 vCPUs (Intel Xeon).", "r²SCAN+rVV10 single point with electric field gradients on a coarser k-mesh as a check (10 atoms, 600 k-points, spin-polarised): 2.2 min on 16 vCPUs (Intel Xeon).", "r²SCAN+rVV10 single point, 2 runs (10 atoms, 288 k-points, spin-polarised): 77 s to 1.7 min each on 16 vCPUs (Intel Xeon).", "Together these used 2.4 vCPU-hours."]}}